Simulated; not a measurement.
{"formula": "Sr5Pt2Sn", "space_group": "I4/mcm", "property": "optical response and colour of a metal", "method": {"name": "r²SCAN", "program": "dft", "known_error": "In our tests on 21 metals, its reflectance near 633 nm missed the measured one by 4 percentage points in the median, but by 19 to 28 in copper, TiN and AuAl₂, and in an earlier test by 38 in VN."}, "notes": ["The spectrum is that of independent particles, without local fields or spin–orbit coupling. The free electrons' damping isn't calculated, but taken as 0.1 eV. The transitions between bands are smeared by 0.1 eV, and their lifetimes, which would smooth peaks and dips, are left out.", "A reflectance is a flat surface's at normal incidence, and the colour is that of its mirror reflection in daylight. They and ε are means over polarisations. The film is free-standing and has that mean ε, and the sunlight is AM1.5G. The sphere is far smaller than the wavelength, and a value for a range is a mean over photon energy. The dip is the lowest clear local minimum from 390 to 750 nm, and its place is only rough.", "The lowest plasmon is taken as the first energy at which ε₁ rises through zero with an ε₂ under 2, or under 5 if that zero is sharp. The strongest peak of energy loss can lie far higher. Over 8 eV ε₁ often grazes zero, so the plasmon can be many eV wide, and another zero could have counted. Its energy hasn't been tested against measurement."], "values": {"unscreened_plasma_energy_of_free_electrons_eV": 1.83, "least_unscreened_plasma_energy_over_polarisations_eV": 1.77, "polarisation_of_plasmon_and_onset": "none, as they are those of the mean ε", "lowest_plasmon_eV": 9.61, "interband_onset_eV": null, "reflectance_percent": {"450 nm": 42, "550 nm": 46, "633 nm": 47, "650 nm": 47}, "permittivity_at_633_nm": {"ε1": 1.3, "ε2": 15}, "dip_in_reflectance": {"wavelength_nm": 430, "reflectance_percent": 35}, "interband_ε2": {"0.5 eV": 38, "0.75 eV": 15, "1 eV": 12, "1.25 eV": 12, "1.5 eV": 14, "2 eV": 15, "3 eV": 8.3, "5 eV": 4.7}, "colour_CIELAB": {"L*": 74, "a*": -1, "b*": 5, "C*": 5}, "sunlight_absorbed_by_an_opaque_piece_percent": 53, "daylight_through_a_10_nm_film_percent": 35, "width_of_hyperbolic_range_eV": 0.0, "absorption_of_a_small_sphere_in_water_um2_per_um3": {"400 to 700 nm": 24, "700 to 1350 nm": 8.2}, "mean_interband_ε2_from_800_to_2500_nm": 16}, "structure": {"cell": {"a": 8.253, "c": 15.346}, "sites": [["Sr", "4c", 0, 0, 0], ["Sr", "16l", 0.1725, 0.6725, 0.1343], ["Pt", "8h", 0.3807, 0.8807, 0], ["Sn", "4a", 0, 0, 0.25]], "relaxed_in": "r²SCAN", "starting_structure": "a calculated one from the Alexandria database"}, "ground_state": {"method": "r²SCAN", "program": "dft", "energy_above_hull_meV_per_atom": 0, "magnetic_order": "none"}, "notes_on_the_results": {"notes": ["The free electrons' plasma energy is 1.83 eV (1.9 across c and 1.8 along c). The mean ε₁ first rises through zero at 0.99 eV, but with an ε₂ of 12 that is too damped to count as a plasmon. The lowest zero that is sharp, or has little loss, is the plasmon at 9.61 eV.", "Up to 8 eV, the mean ε₂ of the transitions between bands has a local peak of 15 at 1.8 eV. It is already over 1 at 0.3 eV, the lowest energy that is looked at, so no onset is given. A clear window, in which it stays under 1 just above the plasmon, is looked for only where the plasmon lies under 5 eV.", "At 633 nm, depending on the polarisation, it reflects 50% across c and 41% along c, a contrast of 10 points by the unrounded values.", "Between 0.5 and 5 eV, a small sphere of it in water absorbs with its most prominent peak at 2.76 eV, where its cross-section for each volume is 39 μm² per μm³ and ε is −1.2 + 6.1i for the polarisation that absorbs most. By 5 eV that cross-section has risen further, to 89. The sphere's plasmon needs ε₁ near −3.5 and a small ε₂.", "From 2.96 eV to 4.16 eV, ε₁ is negative for one polarisation and positive for another, and that is the widest of several such stretches. But to count as hyperbolic it has to be larger in size than ε₂ in both, and no such range is 0.05 eV wide. Within that stretch it comes nearest at 3.84 eV, where ε is −1.6 + 5.5i across c and 2.5 + 6.6i along c."]}, "run_times": {"this_property": ["r²SCAN single point with independent-particle optics (16 atoms, 147 k-points, 310 bands, k·p interpolation between the k-points): 4.3 min on 4 vCPUs (AMD EPYC)."]}}